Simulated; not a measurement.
{"title": "Infrared bands before and after a step. PH₃(g) → PH₂* + H*, at the two atoms of one dimer (bare Ge and bare Ge) on Ge(001)-2×1", "sort": "dissociative adsorption", "process": "epitaxy on Ge from the vapour, or its doping, pretreatment or contamination", "equation": "PH₃(g) → PH₂* + H*", "surface": "Ge(001)-2×1: rows of dimers, eight to a cell. It is clean. The site is the two atoms of one dimer (Ge and Ge), which are bare. In the equation, * marks a group on the surface.", "molecules": ["phosphine"], "series": [{"series": "dissociative adsorption, as the crystal changes (reaction: PH₃(g) → PH₂* + H*; face: (001)-2×1; cover of the other sites: none; site: the two atoms of one dimer)", "what_changes": "the crystal", "here": "Ge, at the two atoms of one dimer (bare Ge and bare Ge)"}, {"series": "dissociative adsorption, as the reaction changes (crystal: Ge; face: (001)-2×1; cover of the other sites: none; at the two atoms of one dimer (bare Ge and bare Ge))", "what_changes": "the reaction", "here": "PH₃(g) → PH₂* + H*"}, {"series": "dissociative adsorption, as the crystal changes (reaction: PH₃(g) → PH₂* + H*; face: (001)-2×1; cover of the other sites: none; strain: that of growth on Ge; at the two atoms of one dimer (bare Ge and bare Ge))", "what_changes": "the crystal", "here": "Ge"}, {"series": "dissociative adsorption, as the face changes (reaction: PH₃(g) → PH₂* + H*; crystal: Ge; cover of the other sites: none)", "what_changes": "the face", "here": "(001)-2×1, at the two atoms of one dimer (bare Ge and bare Ge)"}, {"series": "dissociative adsorption, as the cover of the other sites changes (reaction: PH₃(g) → PH₂* + H*; crystal: Ge; face: (001)-2×1; at the two atoms of one dimer (bare Ge and bare Ge))", "what_changes": "the cover of the other sites", "here": "none"}, {"series": "dissociative adsorption, as the site changes (reaction: PH₃(g) → PH₂* + H*; crystal: Ge; face: (001)-2×1; cover of the other sites: none)", "what_changes": "the site", "here": "at the two atoms of one dimer (bare Ge and bare Ge)"}, {"series": "dissociative adsorption, as the site's atoms change (reaction: PH₃(g) → PH₂* + H*; crystal: Ge; face: (001)-2×1; cover of the other sites: none; site: the two atoms of one dimer)", "what_changes": "the site's atoms", "here": "at the two atoms of one dimer (bare Ge and bare Ge)"}, {"series": "dissociative adsorption, as the strain changes (reaction: PH₃(g) → PH₂* + H*; crystal: Ge; face: (001)-2×1; cover of the other sites: none; at the two atoms of one dimer (bare Ge and bare Ge))", "what_changes": "the strain", "here": "none"}, {"series": "dissociative adsorption, as the top layers change (reaction: PH₃(g) → PH₂* + H*; crystal: Ge; face: (001)-2×1; cover of the other sites: none; site: the two atoms of one dimer)", "what_changes": "the top layers", "here": "the crystal's own, at the two atoms of one dimer (bare Ge and bare Ge)"}], "method": {"structures": "The slab has 7 atomic layers, and was built at the bulk's r²SCAN+rVV10 lattice constants. Its lowest two layers are held, as is the underside's ending of H. The top's reconstruction and cover were chosen, and weren't tested against others. A learned potential (or in a few steps a rule) proposed the step's product, and r²SCAN+rVV10 in our DFT code relaxed it and the surface before the step. Lower forms may exist. The periodic cell is 16.00 by 16.00 Å at 90°, with about 10 Å of vacuum along z. For this record each method relaxed all but the 64 held atoms again, in that same cell, by our quasi-Newton optimiser on VASP's forces, to 0.015 eV/Å unless a doubt says otherwise.", "dft": "Plane-wave PAW DFT in VASP 6.6.1, with a cutoff of 520 eV, the single k-point (0.25, 0.25), Gaussian smearing of 0.02 eV, a dipole correction, and no spin unless a note says so. The slab's Ge has no semicore shells, but for some or all of the atoms that move. A value is r²SCAN+rVV10's unless it names another method.", "vibrations": "Each method's force constants are from central differences of its forces, at ±0.03 Å, or ±0.015 Å for an H on C, N, O, F or another H. Only the atoms whose positions are listed move: the added and the reacting groups, some other groups whose bond to H the step stretches, shortens or turns, and some of the atoms that hold them. The others are held in place, and atoms that a translation of the slab relates share their constants.", "bands": "A band gathers nearby modes with one assignment, and gives their summed intensity and their mean wavenumber, weighted by the intensities of r²SCAN+rVV10's modes. Another method's modes, and those with every moving H replaced by D, are matched by overlap, and left out where that is poor. Modes under 300 cm⁻¹ aren't given, nor the slab's own, nor most that are dark because like groups move out of phase. A band's coupling is the kinetic energy that the held neighbours would have as free masses, as a share of its own. It's stated from 4%, where the band is less sure, and the band is left out from 8%, or from 30% for a ligand's own motion. Some that are given still lie among the slab's own phonons, and would mix with them.", "assignments": "Our code makes the assignments, by each bond's share of the potential energy and the bends' kinetic energies. Shares are rough for bends, and for bonds in a ring or a bridge, so a name with a share under half is unsure too. “On” lists a group's bonded neighbours, and a dash says nothing of a bond's order. Symmetric and antisymmetric compare a bridge's bonds to like atoms, and otherwise the like bonds of the atom that is named first. A force constant is the Cartesian one between the bond's two atoms, along the bond, and not a valence one.", "intensities": "An intensity is the usual double-harmonic one, per mole of cells, for only the named directions of the field. The normal one is from the slope of the whole cell's dipole, so it includes the slab's screening, and is that for a field in the vacuum. That slope is found from the forces in fields of ±0.1 V/Å. The in-plane one sums both directions, from PBEsol's Born charges by perturbation theory, with no dipole correction. These are rough on so few k-points, and what their sum misses zero by is taken off the slab's own heavy atoms. ", "anharmonicity": "“With anharmonicity” is an estimate for stretches of H, which takes each bond as a Morse oscillator whose exponent is from DFT's forces at ±0.06 Å, with one exponent for all of a carbon's H. It's rough for hydrogen-bonded groups."}, "known_errors": ["Against 31 measured bands of groups on semiconductors, r²SCAN+rVV10's wavenumbers (with anharmonicity for stretches of H, and otherwise harmonic) are a median 0.6% off, or 12 cm⁻¹, with 12 too high. 30 are within 6%, and the worst is 7% off. Of 23 differences of 20 cm⁻¹ or more between like bands, 23 have the right sign, and their median error is 30%. That passed our marks, which were a median of 2.5%, nine in ten within 6%, four signs in five, and differences to 50%.", "Intensities weren't checked on surfaces. In 21 measured bands of 8 small gases, r²SCAN+rVV10's are a median 18% off, and lie between 0.7 and 1.6 times the measured ones, which are themselves unsure by 10 to 20%.", "On 10 structures, letting one more shell of atoms move moved the bands above 1200 cm⁻¹ by a median of under 0.1% (at most 0.9%), and moved or split the lower ones by a median 0.7% (at most 7.4%). The former's intensities of over 10 km/mol changed by a median of under 1% (at most 87%).", "On 10 structures, a cutoff of 800 eV with finer grids (or on a metal a finer k-mesh and semicore shells) moved the bands above 1200 cm⁻¹ by a median 0.4% (at most 0.9%), and moved or split the lower ones by a median 0.2% (at most 2.1%). The former's intensities of over 10 km/mol changed by a median 3% (at most 25%).", "Wavenumbers are unscaled, and are for this one structure at rest, with its periodic images moving in phase. Overtones, Fermi resonances, line widths, temperature, other conformers and sites, and coupling to groups that are held are all left out."], "after_the_step": {"moving_atoms": "Ge₂PH₃", "modes_given": "9 of 18", "bands": [{"assignment": "antisymmetric P–H stretch of PH₂ on Ge", "at": "P145", "modes": 1, "harmonic_per_cm": {"r²SCAN+rVV10": 2361, "rev-vdW-DF2": 2265, "PBEsol": 2286}, "with_anharmonicity_per_cm": 2269, "harmonic_with_D_per_cm": 1697, "normal_intensity_km_per_mol": {"r²SCAN+rVV10": 2.6, "rev-vdW-DF2": 2.8, "PBEsol": 1.3}, "in_plane_intensity_km_per_mol": {"PBEsol": 4.0}, "bond_Å": {"r²SCAN+rVV10": 1.424, "rev-vdW-DF2": 1.437, "PBEsol": 1.438}, "force_constant_eV_per_Å2": 19.5}, {"assignment": "symmetric P–H stretch of PH₂ on Ge", "at": "P145", "modes": 1, "harmonic_per_cm": {"r²SCAN+rVV10": 2347, "rev-vdW-DF2": 2249, "PBEsol": 2273}, "with_anharmonicity_per_cm": 2255, "harmonic_with_D_per_cm": 1684, "normal_intensity_km_per_mol": {"r²SCAN+rVV10": 0.4, "rev-vdW-DF2": 0.2, "PBEsol": 1.3}, "in_plane_intensity_km_per_mol": {"PBEsol": 7.5}, "bond_Å": {"r²SCAN+rVV10": 1.424, "rev-vdW-DF2": 1.438, "PBEsol": 1.438}, "force_constant_eV_per_Å2": 19.5}, {"assignment": "Ge–H stretch of GeH on three Ge", "at": "Ge12", "modes": 1, "harmonic_per_cm": {"r²SCAN+rVV10": 2054, "rev-vdW-DF2": 1955, "PBEsol": 1991}, "with_anharmonicity_per_cm": 1972, "harmonic_with_D_per_cm": 1462, "normal_intensity_km_per_mol": {"r²SCAN+rVV10": 21, "rev-vdW-DF2": 21, "PBEsol": 17}, "in_plane_intensity_km_per_mol": {"PBEsol": 46}, "bond_Å": {"r²SCAN+rVV10": 1.542, "rev-vdW-DF2": 1.559, "PBEsol": 1.551}, "force_constant_eV_per_Å2": 15.0}, {"assignment": "scissor of PH₂ on Ge", "at": "P145", "modes": 1, "harmonic_per_cm": {"r²SCAN+rVV10": 1082, "rev-vdW-DF2": 1048, "PBEsol": 1028}, "harmonic_with_D_per_cm": 777, "normal_intensity_km_per_mol": {"r²SCAN+rVV10": 1.7, "rev-vdW-DF2": 1.0, "PBEsol": 1.1}, "in_plane_intensity_km_per_mol": {"PBEsol": 36}}, {"assignment": "rock of PH₂ on Ge", "at": "P145", "modes": 1, "harmonic_per_cm": {"r²SCAN+rVV10": 675, "rev-vdW-DF2": 645, "PBEsol": 641}, "harmonic_with_D_per_cm": 485, "normal_intensity_km_per_mol": {"r²SCAN+rVV10": 1.4, "rev-vdW-DF2": 1.5, "PBEsol": 1.4}, "in_plane_intensity_km_per_mol": {"PBEsol": 130}}, {"assignment": "wag of PH₂ on Ge", "at": "P145", "modes": 1, "harmonic_per_cm": {"r²SCAN+rVV10": 636, "rev-vdW-DF2": 615, "PBEsol": 603}, "harmonic_with_D_per_cm": 472, "normal_intensity_km_per_mol": {"r²SCAN+rVV10": 1.1, "rev-vdW-DF2": 1.2, "PBEsol": 1.0}, "in_plane_intensity_km_per_mol": {"PBEsol": 140}}, {"assignment": "bend of GeH on three Ge", "at": "Ge12", "modes": 2, "harmonic_per_cm": {"r²SCAN+rVV10": 566, "rev-vdW-DF2": 523, "PBEsol": 530}, "range_per_cm": [544, 571], "harmonic_with_D_per_cm": 404, "normal_intensity_km_per_mol": {"r²SCAN+rVV10": 0.5, "rev-vdW-DF2": 0.6, "PBEsol": 0.5}, "in_plane_intensity_km_per_mol": {"PBEsol": 1100}}, {"assignment": "Ge–P stretch of PH₂ on Ge", "at": "P145", "modes": 1, "harmonic_per_cm": {"r²SCAN+rVV10": 341, "rev-vdW-DF2": 322, "PBEsol": 333}, "harmonic_with_D_per_cm": 333, "normal_intensity_km_per_mol": {"r²SCAN+rVV10": 1.3, "rev-vdW-DF2": 1.1, "PBEsol": 1.3}, "in_plane_intensity_km_per_mol": {"PBEsol": 2.8}, "bond_Å": {"r²SCAN+rVV10": 2.341, "rev-vdW-DF2": 2.367, "PBEsol": 2.344}, "force_constant_eV_per_Å2": 8.3}], "agreement": "rev-vdW-DF2's wavenumbers lie a mean 4.6% below r²SCAN+rVV10's, and it agrees on the order of 3 of 3 pairs of bands 20 to 200 cm⁻¹ apart. PBEsol's wavenumbers lie a mean 4.2% below r²SCAN+rVV10's, and it agrees on the order of 3 of 3 pairs of bands 20 to 200 cm⁻¹ apart.", "positions_Å": "Ge11 8.65 8.00 14.08; Ge12 11.16 8.00 14.10; P145 7.99 7.86 16.32; H146 11.74 8.00 15.52; H147 6.61 8.01 16.00; H148 8.16 9.25 16.55"}, "difference_spectrum": {"about": "r²SCAN+rVV10's harmonic spectrum of the moving groups alone, after the step less before, for a field along the normal, with Gaussian lines 20 cm⁻¹ wide at half height. These are its largest peaks above 950 cm⁻¹ that come from the bands given, each as the km/mol of one line of the same height. A band that only shifts makes a loss beside a gain, though one of the two can be too low or too weak to be listed. Gases aren't included. Nor are any groups that were held, whose intensities can change by as much or more, as an adsorbate screens or turns them.", "peaks": [{"per_cm": 2360, "gain": 2.7, "mostly": "antisymmetric P–H stretch of PH₂ on Ge"}, {"per_cm": 2054, "gain": 21, "mostly": "Ge–H stretch of GeH on three Ge"}, {"per_cm": 1082, "gain": 1.7, "mostly": "scissor of PH₂ on Ge"}]}, "notes": ["No bands were calculated before the step, where the reacting site has only bare atoms."], "run_times": ["r²SCAN+rVV10 relaxation in VASP, after a rough warm-up in PBEsol (148 atoms): 1,573 s on 32 vCPUs (AMD EPYC).", "r²SCAN+rVV10 force constants and dipole derivatives by finite differences in VASP, after a rough warm-up in PBEsol, 2 runs (148 atoms): 8,654 to 9,873 s each on 32 vCPUs (AMD EPYC).", "r²SCAN+rVV10 forces in two fields along the normal in VASP, after a rough warm-up in PBEsol (148 atoms): 928 s on 32 vCPUs (AMD EPYC).", "rev-vdW-DF2 relaxation in VASP, after a rough warm-up in PBEsol (148 atoms): 2,335 s on 16 vCPUs (Intel Xeon).", "rev-vdW-DF2 force constants and dipole derivatives by finite differences in VASP, after a rough warm-up in PBEsol (148 atoms): 23,151 s on 16 vCPUs (AMD EPYC).", "rev-vdW-DF2 forces in two fields along the normal in VASP, after a rough warm-up in PBEsol (148 atoms): 1,518 s on 16 vCPUs (AMD EPYC).", "PBEsol relaxation in VASP, after a rough warm-up in PBEsol (148 atoms): 1,563 s on 16 vCPUs (AMD EPYC).", "PBEsol force constants and dipole derivatives by finite differences in VASP, after a rough warm-up in PBEsol (148 atoms): 7,567 s on 16 vCPUs (Intel Xeon).", "PBEsol Born charges by perturbation theory in VASP, after a rough warm-up in PBEsol (148 atoms): 6,777 s on 16 vCPUs (AMD EPYC).", "PBEsol forces in two fields along the normal in VASP, after a rough warm-up in PBEsol (148 atoms): 1,012 s on 16 vCPUs (AMD EPYC)."]}